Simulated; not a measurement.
{"formula": "TiPdAu4", "space_group": "C2/m", "property": "relaxed structure and formation energy", "method": {"name": "r²SCAN", "program": "our DFT code", "known_error": "On alloys and other crystals with few anions or none in our tests, it missed measured formation enthalpies by 0.05 eV per atom and volumes by 1.5% on average. Its competing phases and elements may have used any of our builds. Put on one zero, their energies agreed within 0.13 meV per atom in nine of ten, but about one magnetic run in fifty ended in another state."}, "notes": ["A learned potential took the relaxation's first steps, and DFT finished it. No distortion of lower symmetry was looked for, except any that an order of spins or orbitals brings, so the crystal may be unstable against one.", "The values with spin–orbit coupling rest on a further run, with no atom moved. All the others leave it out. In our tests on six compounds, our DFT code and VASP differed by 0.01 eV per atom on average in the coupling's effect on the formation energy.", "The hull is built from a list of measured and predicted phases of these elements, in the same method. Most of those were relaxed by a learned potential and then loosely by DFT, which in a few left the potential's cell as it was.", "In our tests the cohesive energies of 22 transition metals missed by 0.4 eV per atom on average, and a compound carries its elements' errors in proportion.", "The states at the Fermi level are averaged over about 0.1 eV.", "A label such as Au1 counts that element's sites, in the structure's order.", "The formation energy is relative to ω-Ti (lower in r²SCAN than its usual form), fcc Pd (ferromagnetic in r²SCAN, unlike the real metal; the moments lower that metal by about 10 meV per Pd atom) and fcc Au.", "Our list of phases has no other structure of this formula, so none was compared."], "structure": {"cell": {"a": 4.977, "b": 8.609, "c": 4.977, "beta": 111.18}, "sites": [["Ti", "2a", 0, 0, 0], ["Pd", "2d", 0, 0.5, 0.5], ["Au", "4g", 0, 0.3345, 0], ["Au", "4h", 0, 0.1614, 0.5]], "relaxed_in": "r²SCAN", "before_relaxation": {"source": "a calculated one from the Alexandria database", "space_group": "C2/m", "cell": {"a": 5.028, "b": 8.675, "c": 5.021, "beta": 111.21}, "sites": [["Ti", "2a", 0, 0, 0], ["Pd", "2d", 0, 0.5, 0.5], ["Au", "4g", 0, 0.3343, 0], ["Au", "4h", 0, 0.1618, 0.5]]}}, "values": {"formation_energy_eV_per_atom": -0.282, "energy_above_hull_meV_per_atom": 44, "cohesive_energy_eV_per_atom": 4.03, "band_gap_eV": 0.0, "states_at_fermi_level_per_eV_per_atom": 0.44, "unenhanced_sommerfeld_coefficient_mJ_per_K2_per_mol_of_atoms": 1.03, "density_g_per_cm3": 15.74, "volume_Å3_per_atom": 16.57, "magnetic_order": "none", "formation_energy_with_spin_orbit_eV_per_atom": -0.305, "band_gap_with_spin_orbit_eV": 0.0, "states_at_fermi_level_with_spin_orbit_per_eV_per_atom": 0.45, "dimensions_of_bonding": 3, "is_polar": false, "nearest_neighbours_Å": {"Au–Au": 2.78, "Ti–Pd": 2.81}, "neighbours": {"Ti": "2 Pd at 2.81 Å and 10 Au (4 at 2.85, 4 at 2.87 and 2 at 2.88 Å) [cuboctahedron]", "Pd": "2 Ti at 2.81 Å and 10 Au (4 at 2.85, 4 at 2.87 and 2 at 2.91 Å) [cuboctahedron]", "Au1": "7 Au at 2.81 to 2.90 Å, 3 Ti (2 at 2.87 and 1 at 2.88 Å) and 2 Pd at 2.87 Å [cuboctahedron]", "Au2": "7 Au at 2.78 to 2.92 Å, 3 Pd (2 at 2.85 and 1 at 2.91 Å) and 2 Ti at 2.85 Å [cuboctahedron]"}, "lowest_mixture_of_other_formulas": [{"formula": "Ti2Pd3Au6", "space_group": "C2/m", "share_of_atoms": 0.611, "formation_energy_eV_per_atom": -0.395, "structure_is_by_analogy": true}, {"formula": "TiAu4", "space_group": "I4/m", "share_of_atoms": 0.278, "formation_energy_eV_per_atom": -0.305, "structure_is_from": "the Materials Project"}, {"formula": "Au", "share_of_atoms": 0.111}], "energy_above_that_mixture_meV_per_atom": 44}, "notes_on_the_results": {"notes": ["No lower state came from starting with parallel or opposed spins."]}, "run_times": {"relaxation_and_ground_state": ["The learned potential PET-MAD, first guess at the structure, which DFT may not use (6 atoms): 13 s on 4 vCPUs (AMD EPYC).", "Our DFT code, r²SCAN single point, 9 runs (6 atoms): from 10 s (336 k-points, light settings) to 25 s (864 k-points) on 4 vCPUs (AMD EPYC), summing to 2.5 min.", "Our DFT code, r²SCAN single point, 4 runs (12 atoms, spin-polarised, light settings): from 12 s to 18 s (both of those: 168 k-points) on 16 vCPUs (AMD EPYC), summing to 59 s.", "Our DFT code, r²SCAN relaxation, 2 runs (6 atoms): 13 s (448 k-points, 7 steps) and 13 s (864 k-points, 4 steps) on 16 vCPUs (AMD EPYC).", "Our DFT code, r²SCAN single point with band energies (6 atoms, 8×8×8 k-mesh, bands at 631 k-points): 12 s on 16 vCPUs (AMD EPYC).", "Our DFT code, r²SCAN single point with density of states (6 atoms, 6×6×6 k-mesh, 12×12×12 k-mesh for the density of states): 10 s on 16 vCPUs (AMD EPYC).", "Our DFT code, r²SCAN+SOC single point with density of states (6 atoms, 6×6×6 k-mesh, 12×12×12 k-mesh for the density of states): 30 s on 16 vCPUs (AMD EPYC).", "Together these used 47 vCPU-minutes."]}}